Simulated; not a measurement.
{"material": "amorphous SiO₂/largely crystalline HfO₂ with an oxide layer of 50% Dy and 50% Li", "family": "dipole layers between amorphous silica and largely crystalline hafnia", "design": {"dopant": "Li", "codopant": "Dy", "share": 50}, "added_cations_1e14_per_cm2": {"Dy": 3.63, "Li": 3.63}, "method": "Learned potentials made this structure. NEP89 quenched the two films, and PET-MAD relaxed them, and then, with every mass set to 25 u, melted the middle of the stack at 5000 K, held it at 3200 K for 4.5 ps, cooled it to 1400 K in 9 ps and then to 100 K, and relaxed it. r²SCAN in our DFT code at 500 eV (PAW, Γ point, dipole correction) then relaxed it for up to 12 steps, towards 0.12 eV/Å. Atoms tagged 0 stayed where the potentials put them, and those tagged 2 moved as one body. The undoped stacks' and crystalline oxides' values were calculated beforehand in our DFT code, with the same PAW files. A threshold shift is the vacuum step of a blank, which is the same stack with a layer of HfO₂, less this stack's. The learned potential is poor for open 4f shells, so it melted Y in place of Dy, and only the DFT relaxation tells the two apart. There Dy is trivalent, with its 4f electrons held in the core, so their levels are left out of the gap.", "check_against_measurements": "This method missed its check: for six elements, differences between mean shifts were 0.32 V off, where 0.25 was allowed and predicting no change gives 0.44. That supports a large change's direction, and not its size. The other quantities are unchecked. Measured with Dy alone, in other stacks: about −0.25 V from a 1 nm cap, of which an unknown share reached the interface (Van Elshocht et al., Journal of Vacuum Science and Technology B 27, 209, 2009). No measured shift was compared for Li.", "limits": "There is no silicon channel, gate metal or fixed charge, and the layer was put at the interface by hand. The potentials have no explicit long-range electrostatics. PET-MAD's energies favour large dipoles more than r²SCAN's do, so it probably exaggerates differences between layers. The slab's free faces can set its gap. The melt's height is fixed by an assumed volume for each oxide, which the added thickness mostly repeats.", "note": "This is one small glass. Its step scatters from glass to glass by 0.6 to 1.2 V, depending on the layer, so only the mean of many is a prediction. A state's shares are as our DFT code divides it among the atoms, and another division would give other shares.", "caution": "Some of these results are doubtful; see the notes after them.", "zero_of_the_shifts": "The blank only adds HfO₂ to HfO₂, which should shift nothing, yet its vacuum step lies 0.26 ± 0.05 V from that of the stack with no layer, for an unknown cause. So the zero of these shifts is unsure by about that much, and those from the blank were mostly more negative than the measured ones.", "threshold_shift_of_all_cells_V": {"mean": -0.614, "standard_error": 0.071, "cells": 128, "mean_from_the_stack_with_no_layer": -0.349}, "r2SCAN": {"vacuum_step_hafnia_less_silica_eV": -1.351, "slab_gap_eV": 4.295, "highest_filled_state_shares": {"Si": 0.0, "O": 0.95, "Hf": 0.05, "Dy": 0.0, "Li": 0.0}, "lowest_empty_state_shares": {"Si": 0.04, "O": 0.53, "Hf": 0.32, "Dy": 0.09, "Li": 0.03}, "threshold_shift_V": -0.581, "largest_force_left_eV_per_angstrom": 0.482, "dopants": {"Dy": {"effective_coordination_number": 4.89, "oxygen_bond_angstrom": 2.22, "share_of_its_oxygens_on_Si": 0.6, "share_of_its_oxygens_on_Hf": 0.65}, "Li": {"effective_coordination_number": 3.28, "oxygen_bond_angstrom": 1.984, "share_of_its_oxygens_on_Si": 0.79, "share_of_its_oxygens_on_Hf": 0.57}}, "Si_O_Si_bridges": 35, "oxygens_on_one_Si": 27, "O_O_bonds": 0}, "structure_from_the_learned_potentials": {"cell_angstrom": [10.5, 10.5, 28.0], "elements": "Si O O O O Si Si O O O Si O Si O O Si Si O Si Si O O O O O O O Si O O Si O O O O O O O Si O Si Si O O Si O Si O O O O Si O O O O Si O O O Si O O Si O O Si O O Si Si Si O Hf Hf O O O O O O O O Hf O Hf O O O O O Hf O Hf O Hf O O O O O Hf Hf O O Hf Hf O O O O O Hf Hf O O O O Hf Hf O O O O Hf Hf O O O O Hf Hf O O Hf Hf O Hf Hf O O O Hf O Dy O O Dy O Dy Dy Li O O O Li Li O O Li", "tags": "0000010110110111001010101011001011000011011001010110110111100001101001002212221211111122212121211221211122121112221111221221121112222221122122111111111111111111", "positions_angstrom": [[2.89, 8.423, 5.662], [7.888, 6.806, 6.01], [8.286, 2.009, 6.988], [9.665, 8.575, 5.514], [4.387, 8.602, 5.086], [5.396, 0.584, 16.347], [6.776, 9.222, 8.543], [4.047, 2.78, 9.841], [6.783, 1.374, 16.124], [8.072, 8.752, 7.679], [10.492, 2.719, 15.315], [5.467, 10.09, 17.586], [1.938, 3.24, 6.729], [7.315, 10.324, 9.531], [7.063, 4.755, 13.057], [9.323, 5.945, 9.742], [1.843, 8.073, 8.203], [3.144, 2.26, 6.249], [5.816, 6.635, 16.121], [1.388, 6.0, 6.203], [6.315, 2.155, 10.494], [4.971, 0.527, 5.496], [4.942, 9.521, 11.04], [1.742, 9.541, 5.304], [8.1, 5.308, 10.696], [8.966, 5.626, 8.198], [9.489, 7.525, 10.143], [6.828, 5.552, 11.658], [0.643, 9.047, 7.662], [0.4, 2.81, 6.424], [0.112, 1.482, 10.106], [2.182, 4.626, 5.966], [4.743, 8.565, 13.301], [4.305, 3.154, 14.467], [7.006, 9.18, 5.251], [5.868, 2.868, 5.941], [1.496, 6.551, 7.735], [10.315, 5.756, 5.906], [5.05, 10.018, 12.649], [6.145, 7.944, 9.375], [8.16, 8.385, 6.085], [1.155, 9.776, 16.476], [9.255, 6.145, 13.266], [10.125, 0.452, 6.034], [8.85, 5.644, 6.574], [1.61, 2.155, 10.443], [0.329, 9.528, 6.124], [1.934, 8.309, 9.778], [4.987, 1.571, 8.0], [0.454, 8.477, 15.765], [2.716, 4.725, 10.624], [9.874, 1.693, 7.006], [9.53, 2.334, 10.966], [10.479, 10.485, 10.775], [2.157, 7.042, 5.226], [6.464, 7.17, 11.802], [5.362, 7.949, 10.774], [0.094, 5.17, 10.311], [7.01, 6.868, 15.059], [5.635, 9.435, 7.416], [4.702, 1.822, 6.407], [6.578, 3.609, 8.302], [3.113, 8.473, 7.279], [3.948, 5.492, 11.357], [6.557, 0.027, 12.836], [1.97, 3.516, 8.313], [2.543, 3.359, 9.783], [10.328, 1.296, 8.49], [8.047, 4.34, 6.11], [5.574, 2.588, 9.162], [7.188, 3.207, 6.832], [5.518, 9.542, 5.803], [3.41, 2.03, 21.086], [10.409, 0.56, 22.479], [0.423, 8.555, 10.981], [6.906, 2.029, 21.091], [5.155, 4.517, 22.856], [5.161, 6.958, 22.907], [4.953, 5.383, 15.512], [5.162, 9.766, 22.852], [8.675, 8.402, 19.299], [1.065, 5.772, 18.271], [2.442, 9.187, 17.304], [4.124, 8.354, 17.966], [4.754, 7.885, 16.109], [10.325, 4.221, 18.627], [10.407, 4.558, 20.899], [10.404, 7.281, 21.094], [10.415, 9.809, 20.895], [8.89, 5.755, 18.449], [1.662, 9.764, 22.85], [8.203, 5.193, 14.849], [3.407, 4.558, 20.9], [5.14, 3.592, 16.52], [10.408, 2.032, 21.093], [8.67, 0.581, 16.703], [3.802, 0.633, 12.775], [3.408, 7.279, 21.096], [8.656, 4.517, 22.855], [8.522, 3.396, 19.248], [6.912, 7.277, 21.088], [2.822, 4.773, 14.65], [0.376, 6.842, 14.299], [1.599, 2.791, 14.777], [1.662, 1.705, 22.902], [3.41, 0.559, 22.477], [3.266, 1.451, 14.634], [8.654, 6.962, 22.914], [9.662, 6.147, 15.817], [5.441, 8.506, 19.39], [10.342, 3.246, 16.844], [3.414, 9.804, 20.896], [6.908, 5.811, 22.483], [8.656, 3.147, 21.381], [5.165, 3.949, 18.523], [9.885, 1.228, 15.218], [3.834, 5.302, 12.942], [8.221, 0.717, 18.626], [6.907, 0.562, 22.482], [8.657, 8.397, 21.379], [7.147, 4.236, 16.546], [1.655, 4.514, 22.855], [8.662, 9.77, 22.847], [4.678, 10.434, 15.046], [7.152, 9.532, 18.785], [1.657, 8.395, 21.379], [6.32, 6.516, 17.652], [3.579, 6.633, 18.532], [4.216, 1.72, 16.596], [5.156, 1.71, 22.909], [5.157, 3.149, 21.381], [5.161, 8.395, 21.38], [1.652, 6.956, 22.908], [6.908, 9.807, 20.898], [10.403, 5.81, 22.484], [7.15, 4.838, 18.654], [1.589, 3.354, 19.272], [1.659, 3.147, 21.379], [3.405, 5.809, 22.486], [2.316, 6.65, 15.112], [8.656, 1.71, 22.908], [6.909, 4.555, 20.9], [2.883, 4.832, 18.606], [8.107, 9.224, 16.862], [7.756, 0.879, 11.232], [0.108, 10.43, 17.498], [4.035, 7.016, 10.821], [9.765, 7.511, 17.592], [0.956, 8.178, 12.838], [3.183, 8.58, 14.705], [10.018, 4.331, 12.187], [6.563, 7.964, 13.601], [1.934, 0.026, 15.239], [9.484, 3.597, 14.344], [3.117, 4.214, 16.715], [5.314, 4.049, 13.192], [10.071, 0.411, 19.359], [1.151, 5.097, 13.514], [5.457, 4.885, 11.023], [3.745, 1.001, 10.825]]}, "structure_after_r2SCAN": {"cell_angstrom": [10.5, 10.5, 28.0], "elements": "Si O O O O Si Si O O O Si O Si O O Si Si O Si Si O O O O O O O Si O O Si O O O O O O O Si O Si Si O O Si O Si O O O O Si O O O O Si O O O Si O O Si O O Si O O Si Si Si O Hf Hf O O O O O O O O Hf O Hf O O O O O Hf O Hf O Hf O O O O O Hf Hf O O Hf Hf O O O O O Hf Hf O O O O Hf Hf O O O O Hf Hf O O O O Hf Hf O O Hf Hf O Hf Hf O O O Hf O Dy O O Dy O Dy Dy Li O O O Li Li O O Li", "tags": "0000010110110111001010101011001011000011011001010110110111100001101001002212221211111122212121211221211122121112221111221221121112222221122122111111111111111111", "positions_angstrom": [[2.89, 8.423, 5.662], [7.888, 6.806, 6.01], [8.286, 2.009, 6.988], [9.665, 8.575, 5.514], [4.387, 8.602, 5.086], [5.01, 0.262, 16.16], [6.776, 9.222, 8.543], [3.966, 2.794, 9.808], [6.269, 1.303, 16.112], [8.072, 8.752, 7.679], [10.074, 2.205, 14.853], [4.927, 9.771, 17.386], [1.938, 3.24, 6.729], [7.318, 10.423, 9.426], [6.93, 4.53, 12.894], [9.318, 5.948, 9.731], [1.843, 8.073, 8.203], [3.144, 2.26, 6.249], [5.591, 6.315, 15.937], [1.388, 6.0, 6.203], [6.121, 2.153, 10.56], [4.971, 0.527, 5.496], [5.251, 9.634, 11.165], [1.742, 9.541, 5.304], [8.102, 5.222, 10.621], [8.966, 5.626, 8.198], [9.479, 7.52, 10.175], [6.822, 5.471, 11.574], [0.643, 9.047, 7.662], [0.4, 2.81, 6.424], [0.064, 1.455, 10.105], [2.182, 4.626, 5.966], [4.903, 8.367, 13.136], [4.0, 2.844, 14.12], [7.006, 9.18, 5.251], [5.868, 2.868, 5.941], [1.496, 6.551, 7.735], [10.315, 5.756, 5.906], [5.076, 9.992, 12.905], [6.175, 7.998, 9.446], [8.16, 8.385, 6.085], [0.798, 9.329, 16.341], [9.134, 5.949, 13.129], [10.125, 0.452, 6.034], [8.85, 5.644, 6.574], [1.417, 2.37, 10.515], [0.329, 9.528, 6.124], [1.948, 8.266, 9.78], [4.987, 1.571, 8.0], [-0.029, 8.131, 15.592], [2.727, 4.842, 10.534], [9.874, 1.693, 7.006], [9.368, 2.19, 10.912], [10.644, 10.458, 10.768], [2.157, 7.042, 5.226], [6.599, 7.093, 11.784], [5.478, 8.02, 10.91], [0.099, 5.164, 10.245], [6.828, 6.522, 14.913], [5.635, 9.435, 7.416], [4.702, 1.822, 6.407], [6.578, 3.609, 8.302], [3.113, 8.473, 7.279], [3.951, 5.598, 11.271], [6.521, 0.187, 13.049], [1.97, 3.516, 8.313], [2.479, 3.422, 9.804], [10.328, 1.296, 8.49], [8.047, 4.34, 6.11], [5.517, 2.624, 9.154], [7.188, 3.207, 6.832], [5.518, 9.542, 5.803], [3.16, 1.431, 20.608], [10.16, -0.039, 22.001], [0.455, 8.517, 10.974], [6.656, 1.43, 20.613], [4.905, 3.918, 22.378], [4.911, 6.359, 22.429], [4.759, 5.028, 15.356], [4.912, 9.168, 22.374], [8.434, 7.88, 18.761], [0.876, 5.202, 18.023], [1.63, 8.509, 17.508], [3.628, 7.986, 17.685], [4.503, 7.56, 15.899], [10.105, 3.602, 18.217], [10.157, 3.958, 20.421], [10.154, 6.682, 20.616], [10.165, 9.21, 20.417], [8.742, 5.197, 18.183], [1.412, 9.165, 22.372], [8.043, 4.882, 14.684], [3.157, 3.959, 20.422], [4.976, 3.118, 16.148], [10.158, 1.433, 20.615], [8.266, 0.374, 16.398], [3.612, 0.343, 12.654], [3.158, 6.68, 20.618], [8.406, 3.918, 22.376], [8.298, 2.808, 18.783], [6.662, 6.678, 20.61], [2.742, 4.624, 14.457], [0.2, 6.573, 14.18], [1.141, 2.153, 14.321], [1.412, 1.106, 22.424], [3.161, -0.04, 21.999], [2.884, 1.161, 14.41], [8.404, 6.362, 22.436], [9.617, 5.654, 15.668], [5.116, 7.921, 18.912], [9.944, 2.648, 16.415], [3.164, 9.204, 20.418], [6.658, 5.212, 22.005], [8.406, 2.548, 20.903], [4.906, 3.509, 18.125], [9.324, 0.792, 14.656], [3.807, 5.377, 12.859], [7.873, 0.142, 18.343], [6.657, -0.037, 22.004], [8.408, 7.798, 20.901], [6.978, 3.844, 16.21], [1.406, 3.914, 22.377], [8.412, 9.171, 22.369], [4.567, 10.156, 14.704], [6.841, 8.943, 18.259], [1.407, 7.796, 20.9], [6.195, 6.099, 17.414], [3.313, 6.157, 18.011], [3.762, 1.345, 16.28], [4.906, 1.111, 22.431], [4.907, 2.55, 20.903], [4.911, 7.796, 20.902], [1.402, 6.357, 22.43], [6.658, 9.208, 20.42], [10.153, 5.21, 22.006], [6.965, 4.385, 18.291], [1.39, 2.774, 18.8], [1.409, 2.548, 20.901], [3.155, 5.21, 22.008], [2.138, 6.456, 15.023], [8.406, 1.111, 22.43], [6.659, 3.956, 20.422], [2.73, 4.312, 18.244], [7.4, 9.176, 16.264], [7.575, 0.842, 11.259], [-0.262, 10.296, 17.056], [4.088, 7.152, 10.856], [9.969, 6.834, 17.541], [1.054, 7.977, 12.792], [3.054, 8.21, 14.167], [9.96, 4.133, 11.995], [6.663, 7.816, 13.651], [1.904, -0.588, 15.256], [9.196, 3.268, 13.967], [2.84, 3.759, 16.328], [5.17, 3.784, 12.902], [9.718, -0.152, 18.929], [1.041, 4.812, 13.394], [5.415, 4.942, 10.875], [4.288, 0.893, 10.801]]}, "notes_on_the_results": {"known_limit": "Where our DFT code holds a lanthanide's 4f shell in the core, it uses pslibrary's PAW files with an added f projector. That projector was set by agreement with VASP, so a repeat in VASP isn't wholly independent. "}, "run_times": ["melt and quench of 2 cells with the learned potential PET-MAD, 64 runs (160 atoms): 2,082 to 7,195 s each on 4 vCPUs (AMD EPYC, Intel Xeon).", "r²SCAN relaxation in our DFT code, 128 runs (160 atoms): 103 to 866 s each on 16 vCPUs (AMD EPYC, Intel Xeon).", "HSE06 single point in our DFT code, 4 runs (160 atoms): 633 to 886 s each on 16 vCPUs (AMD EPYC, Intel Xeon)."]}